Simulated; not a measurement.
{"formula": "LaInO3", "space_group": "P2_1/m", "property": "spin–orbit splittings at the band edges", "method": {"name": "r²SCAN with spin–orbit coupling", "program": "dft", "known_error": "In our tests on 11 semiconductors with no atom heavier than tellurium, r²SCAN's split-off energies were typically 5% under the measured ones (in Carrier and Wei, arXiv:cond-mat/0403409), while its gaps are usually too narrow, and its spin splittings have had only one test against measurement (Sakano et al., arXiv:1205.3005)."}, "notes": ["The bands, and so the gap, were made self-consistent with spin–orbit coupling, with no atom moved.", "The crystal has an inversion, which with time reversal keeps every level twofold, so no band's spins are split.", "Coordinates of k are in the reciprocal axes of the conventional cell.", "The remaining notes are on the crystal's structure and ground state.", "The gap in r²SCAN is typically 20 to 30% too narrow, by our tests."], "values": {"r²SCAN_gap_without_the_coupling_eV": 2.9, "r²SCAN_gap_with_the_coupling_eV": 2.9, "valence_top_at": "near k = (0, 0.42, 0)", "conduction_bottom_at": "Γ", "valence_spin_splitting_meV": 0, "valence_spin_splitting_coefficient_α_eV_Å": 0, "conduction_spin_splitting_meV": 0, "conduction_spin_splitting_coefficient_α_eV_Å": 0}, "structure": {"cell": {"a": 6.135, "b": 4.114, "c": 6.7, "beta": 105.23}, "sites": [["La", "2e", 0.0231, 0.25, 0.2475], ["In", "2e", 0.4919, 0.25, 0.6941], ["O", "2e", 0.1468, 0.25, 0.6531], ["O", "2e", 0.4504, 0.25, 0.3567], ["O", "2e", 0.8125, 0.25, 0.9005]], "relaxed_in": "r²SCAN", "starting_structure": "a calculated one from the Alexandria database"}, "ground_state": {"method": "r²SCAN", "program": "dft", "energy_above_hull_meV_per_atom": 82, "magnetic_order": "none"}, "notes_on_the_results": {"notes": ["Without the coupling, neither edge is a threefold level that lies clear of the other bands, so no split-off energy is given.", "The remaining notes are on the crystal's structure and ground state.", "The crystal lies 82 meV per atom above another structure of this formula, a measured one (COD 2013696) in space group Pnma."]}, "run_times": {"this_property": ["r²SCAN+SOC single point with band energies (10 atoms, 54 k-points, with a search for the band edges over many further k-points): 10 s on 16 vCPUs (AMD EPYC)."]}}